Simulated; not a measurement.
{"formula": "K3Co(CN)6", "space_group": "P2_1/c", "property": "electric field gradients and quadrupole couplings", "method": {"name": "r²SCAN", "program": "dft", "known_error": "In our tests on 74 crystals, 83 quadrupole couplings of various elements lay typically 10% from the measured ones, and within 25% four times in five, though small ones can be far off."}, "notes": ["The gradients are for atoms at rest. Vzz is the tensor's principal value of largest size. A coupling is the size of eQVzz/h, for the isotope's tabulated quadrupole moment Q (Stone, IAEA, INDC(NDS)-0833, 2021). A site's number counts its element's sites in the structure's order.", "The remaining notes are on the crystal's structure and ground state.", "The gap in r²SCAN is typically 20 to 30% too narrow, by our tests.", "r²SCAN puts the magnetic metals Cr, Fe and Co too low in energy beside many of their compounds, so this crystal's energy above the hull may be too high."], "caution": "Some of these results are doubtful; see the notes after them.", "values": {"sites": {"K1": {"Vzz_1e21_V_per_m2": -1.51, "asymmetry": 0.29, "isotope": "39K", "quadrupole_coupling_size_MHz": 2.2, "highest_NQR_line_MHz": 1.12}, "K2": {"Vzz_1e21_V_per_m2": 1.71, "asymmetry": 0.86, "isotope": "39K", "quadrupole_coupling_size_MHz": 2.5, "highest_NQR_line_MHz": 1.4}, "Co": {"Vzz_1e21_V_per_m2": -0.66, "asymmetry": 0.7, "Vzz_axis": "towards a neighbouring C", "isotope": "59Co", "quadrupole_coupling_size_MHz": 6.69, "highest_NQR_line_MHz": 1.36}, "C1": {"Vzz_1e21_V_per_m2": -5.74, "asymmetry": 0.01}, "C2": {"Vzz_1e21_V_per_m2": -5.46, "asymmetry": 0.06}, "C3": {"Vzz_1e21_V_per_m2": -5.49, "asymmetry": 0.04}, "N1": {"Vzz_1e21_V_per_m2": -7.07, "asymmetry": 0.01, "isotope": "14N", "quadrupole_coupling_size_MHz": 3.49, "highest_NQR_line_MHz": 2.63}, "N2": {"Vzz_1e21_V_per_m2": -7.34, "asymmetry": 0.06, "isotope": "14N", "quadrupole_coupling_size_MHz": 3.63, "highest_NQR_line_MHz": 2.77}, "N3": {"Vzz_1e21_V_per_m2": -7.39, "asymmetry": 0.05, "isotope": "14N", "quadrupole_coupling_size_MHz": 3.65, "highest_NQR_line_MHz": 2.78}}}, "structure": {"cell": {"a": 7.006, "b": 10.321, "c": 8.328, "beta": 107.45}, "sites": [["K", "2a", 0, 0, 0], ["K", "4e", 0.4988, 0.2292, 0.875], ["Co", "2c", 0, 0, 0.5], ["C", "4e", 0.1196, 0.1637, 0.5272], ["C", "4e", 0.1812, 0.5554, 0.8876], ["C", "4e", 0.1825, 0.5507, 0.2053], ["N", "4e", 0.1999, 0.2362, 0.0471], ["N", "4e", 0.2922, 0.5896, 0.8166], ["N", "4e", 0.2947, 0.5807, 0.3337]], "relaxed_in": "r²SCAN", "starting_structure": "a calculated one from the Materials Project"}, "ground_state": {"method": "r²SCAN", "program": "dft", "energy_above_hull_meV_per_atom": 49, "magnetic_order": "none"}, "notes_on_the_results": {"notes": ["By Löwdin's projections, Co's d orbitals hold 7.61 electrons, and dxy + dx²−y² − (dxz + dyz)/2 − dz² is 0.00, with z along the axis of Vzz. These counts move charge from anions to cations, so they compare only between sites with like neighbours, and to about 0.03 electron. A positive imbalance makes Vzz more positive, but uneven p orbitals, which aren't counted, often outweigh it.", "Where the asymmetry is near 1, Vzz's sign and axis say little."]}, "run_times": {"this_property": ["r²SCAN single point with electric field gradients (32 atoms, 72 k-points): 15 s on 16 vCPUs (AMD EPYC).", "r²SCAN single point (32 atoms, 72 k-points): 22 s on 16 vCPUs (AMD EPYC).", "Together these used 9.9 vCPU-minutes."]}}